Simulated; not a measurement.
{"material": "Cu₆Sn₅ with Au on 5 of 12 Cu sites and Sb on 2 of 10 Sn sites", "family": "alloyed compounds of solder joints and wire bonds", "design": {"compound": "Cu6Sn5", "pad_additive": "Au", "pad_percent": 40, "solder_additive": "Sb", "solder_percent": 20}, "formula": "Cu7Au5Sn8Sb2", "started_from": "a measured structure of the plain compound (Larsson et al., Acta Crystallographica B, 1994; Crystallography Open Database 2101211)", "space_group_of_that_start": "C2/c", "method": "r²SCAN, at 0 K, with the cell and atoms relaxed and without spin–orbit coupling", "check_against_measurements": {"summary": "For plain compounds the change of volume passed its check against diffraction, where differences between two missed by 1.6 percentage points (root mean square, 106 crystals), or 2.1 for those of Fe and Co (19). So did an additive's effect on it in alloys without Fe or Co, missing by 0.8 in 10 series. The heat was compared with calorimetry on 52 crystals, and on 11 additions, whose effects it missed by 3.7 kJ for each mole of atoms, against a bar of 2.5, and the energy above rivals is unchecked.", "properties": {"change of volume": {"bar": "missed, with an error in an additive's effect of 1.01 percentage points in alloys with Fe or Co, the only ones that missed, against a bar of 1 and 1.7 for predicting no change", "least_change_taken_as_resolved": "2.2 percentage points"}, "heat of reaction": {"bar": "missed, with an error in a change of 11 kJ for each mole of atoms, against a bar of 8 and 27 for predicting no change", "least_change_taken_as_resolved": "11.1 kJ/mol of atoms"}}}, "warnings": "The compound is in the lowest of the ordered structures that were tried, which isn't always the one that is known, and it may form only when hot or under pressure. Most measured compounds of Cu, Ni, Fe and Co give out more heat than is calculated, so a positive heat needn't mean that one doesn't form. The rivals are the elements and a list of binary compounds, calculated in the same way, with no solid solutions or ternary compounds. Phonons aren't tested.", "volume_change_on_forming_from_the_solid_elements_percent": -3.85, "heat_of_formation_kJ_per_mole_of_atoms": -6.53, "energy_above_its_rivals_kJ_per_mole_of_atoms": 3.62, "rivals_lowest_mixture_by_shares_of_the_atoms": {"Cu": 0.318, "Sb": 0.091, "AuSn": 0.182, "AuSn2": 0.409}, "largest_move_of_an_atom_on_relaxing_angstrom": 0.2, "largest_strain_of_the_cells_shape_percent": 0.6, "passes_the_test_of_stability": true, "test_of_stability": "On relaxing, no atom moves by over 0.6 Å and the cell's shape strains by at most 12%. The crystal also lies at most 5 kJ for each mole of atoms above its rivals, or, if the compound without additives already lies above its own rivals, at most 5 kJ more than that.", "volume_cubic_angstrom_per_atom": 19.731, "density_g_per_cm3": 10.033, "structure_before_relaxing": {"cell_angstrom": [[6.8403, 0.0, 0.0], [2.6859, 6.2909, 0.0], [1.301, 0.8592, 10.0597]], "symbols": ["Au", "Cu", "Cu", "Cu", "Au", "Au", "Cu", "Cu", "Cu", "Cu", "Au", "Au", "Sn", "Sn", "Sn", "Sn", "Sn", "Sn", "Sb", "Sn", "Sb", "Sn"], "fractional_positions": [[0.0, 0.0, 0.0], [0.0, 0.0, 0.5], [0.1667, 0.8333, 0.25], [0.8333, 0.1667, 0.75], [0.3862, 0.4138, 0.2], [0.6138, 0.5862, 0.8], [0.5862, 0.6138, 0.3], [0.4138, 0.3862, 0.7], [0.811, 0.7972, 0.8917], [0.189, 0.2028, 0.1083], [0.2028, 0.189, 0.6083], [0.7972, 0.811, 0.3917], [0.8057, 0.1943, 0.25], [0.1943, 0.8057, 0.75], [0.2389, 0.5445, 0.4666], [0.7611, 0.4555, 0.5334], [0.4555, 0.7611, 0.0334], [0.5445, 0.2389, 0.9666], [0.9551, 0.6217, 0.1442], [0.0449, 0.3783, 0.8558], [0.3783, 0.0449, 0.3558], [0.6217, 0.9551, 0.6442]]}, "structure_after_relaxing": {"cell_angstrom": [[6.8451, 0.0032, 0.0053], [2.6907, 6.3148, 0.034], [1.3103, 0.9142, 10.05]], "symbols": ["Au", "Cu", "Cu", "Cu", "Au", "Au", "Cu", "Cu", "Cu", "Cu", "Au", "Au", "Sn", "Sn", "Sn", "Sn", "Sn", "Sn", "Sb", "Sn", "Sb", "Sn"], "fractional_positions": [[-0.0014, 0.00868, -0.00238], [0.00113, 0.00087, 0.50056], [0.16306, 0.84005, 0.24714], [0.83512, 0.15419, 0.74983], [0.38851, 0.42008, 0.19756], [0.62069, 0.57892, 0.79793], [0.57231, 0.63563, 0.29534], [0.42731, 0.36858, 0.70432], [0.81633, 0.79648, 0.89272], [0.18271, 0.20631, 0.11213], [0.1977, 0.19338, 0.60847], [0.8051, 0.80247, 0.39811], [0.81357, 0.20551, 0.25749], [0.18583, 0.79425, 0.74434], [0.23991, 0.56856, 0.47437], [0.7606, 0.43043, 0.52881], [0.45036, 0.78213, 0.03221], [0.54642, 0.21692, 0.96235], [0.9397, 0.62687, 0.14297], [0.05957, 0.37388, 0.85569], [0.35906, 0.04692, 0.35171], [0.63647, 0.94893, 0.64836]]}, "additives_sites": "One ordered arrangement, the lowest that the learned potential PET-MAD found on relaxing candidates. It also gave the starting volume.", "run_times": ["search of arrangements with the learned potential PET-MAD (22 atoms): 67 s on 16 vCPUs (Intel Xeon).", "r²SCAN relaxation of the cell (22 atoms): 524 s on 16 vCPUs (AMD EPYC).", "r²SCAN relaxation of the cell (22 atoms): 904 s on 60 vCPUs (Intel Xeon).", "r²SCAN bands in the DFT code (22 atoms): 127 s on 60 vCPUs (Intel Xeon)."]}